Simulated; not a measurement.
{"formula": "Ag3NbSe2S2", "space_group": "Cmm2", "property": "point defect", "of": {"defect": "N on S's site"}, "method": {"name": "r²SCAN+rVV10 supercell at one k-point, searched from several starting structures in PBEsol, corrected for its size, and set against HSE06's band edges", "program": "VASP 6.6.1, with our DFT code for the band edges and the permittivity, and pydefect 0.10.1 for the correction", "known_error": "Twenty-four acceptors' levels were 0.26 eV from measured ones on average, and mostly too deep; formation energies were 0.5 eV off for Schottky and Frenkel pairs, nearly all in halides, and a like calculation of neutral oxygen vacancies was 0.8 eV off."}, "notes": ["Charges from +1 to −1 were calculated, in a supercell of 48 atoms whose images lie 10.7 Å apart. There, at one mean-value k-point, away from Γ, VASP relaxed nine defect structures with PBEsol, and then, with r²SCAN+rVV10, the best at each charge that the defect held. A relaxation stops, often at its first step in the second functional, once it is predicted to gain under 4 meV more in the first or 8 meV in the second, and that gain is counted. One that runs out of steps may have up to 50 meV left. The size correction (after Kumagai and Oba) uses a static permittivity of 5.5 to 5.7 by axis.", "The remaining notes are on the crystal's structure and ground state.", "r²SCAN+rVV10 puts Cu's and Ag's filled d levels too high, so such a compound's gap is typically 0.6 to 1.1 eV too narrow, and can close."], "caution": "Some of these results are doubtful; see the notes after them.", "structure": {"cell": {"a": 8.347, "b": 8.773, "c": 6.051}, "sites": [["Ag", "2a", 0, 0, 0], ["Ag", "4c", 0.25, 0.25, 0.4981], ["Nb", "2a", 0, 0, 0.4995], ["Se", "4d", 0.2452, 0, 0.7348], ["S", "4e", 0, 0.2163, 0.2748]], "relaxed_in": "r²SCAN+rVV10", "starting_structure": "a calculated one from the Open Quantum Materials Database"}, "values": {"host_band_gap_eV": 2.28, "stable_charges": [0, -1], "further_charges_may_be_stable": true, "transition_levels": [{"charges": "0/-1", "above_valence_band_eV": null, "below_conduction_band_eV": null}], "formation_energy_with_fermi_level_at_valence_band_top_eV": {"+1": 3.5, "0": null, "-1": 3.96}, "formation_energy_with_fermi_level_in_mid_gap_eV": 2.82, "growth_for_these_energies": {"favours_the_defect": "most", "chemical_potentials_from_elements_at_0_K_eV": {"N": -1.03, "S": -0.32}, "in_equilibrium_with": ["the phases into which the crystal would decompose, in its place", "N₂ gas at 1000 K and 1 bar", "solid AgSe₂ (structure by analogy)", "solid Ag₂Se from the Materials Project", "solid AgNb₃S₆ (structure by analogy)", "solid NbSe₃ from the Materials Project"]}, "unpaired_electrons": {"0": 1, "-1": 0}}, "ground_state": {"method": "r²SCAN+rVV10", "program": "our DFT code", "energy_above_hull_meV_per_atom": 60, "magnetic_order": "none"}, "notes_on_the_results": {"notes": ["Aligned by the mean electrostatic potential, HSE06's valence-band top lies 0.34 eV below r²SCAN+rVV10's, and its conduction-band bottom 0.30 eV above r²SCAN+rVV10's, whose gap is 1.64 eV with the supercell's settings. Unless it is said below, a deep level stays put while those edges move, so its depth changes by that edge's shift.", "No positive state was found to be stable in the gap (though the crossing (+1/0) lies only 0.24 eV inside the valence band). It isn't clear whether one of its orbitals shifts with a band edge from r²SCAN to HSE06, which leaves its acceptor level (between 0.36 and 0.70 eV above the valence-band top) unsettled.", "At a charge of −1, it has 1 Nb at 1.85 Å and 3 Ag at 2.26 to 2.29 Å, where S had 1 Nb at 2.33 Å and 3 Ag at 2.51 Å, and lies 0.5 Å off the site. At a charge of 0, with one unpaired electron and 45% of the atoms' spin on one N, one Se, one S and two Ag, it has 1 Nb at 1.87 Å and 3 Ag at 2.22 to 2.26 Å, where S had 1 Nb at 2.33 Å and 3 Ag at 2.51 Å, and lies 0.5 Å off the site.", "These energies put the crystal 60 meV per atom above its competing phases of other formulas, so it is taken as level with them, which narrows the chemical potentials' range or fixes them.", "At a charge of 0 the defect can capture an electron from the conduction-band bottom, which frees 1.59 eV. Its luminescence isn't settled, since its level (0/−1) turns on whether one of its orbitals moves with a band edge, which is in doubt, so these numbers are only for information. The atoms then move, by 1.8 amu^½ Å in mass-weighted distance, and give 0.06 eV to phonons, so the emission peaks at 1.53 eV. Of that relaxation, 0.02 eV is the correction for the cell's size, mostly for the ions' polarisation beyond it. The motion and its forces are only those within the cell. They relax too little within the cell for the phonons' energy to be told from noise, but by a classical estimate the band is 0.13 eV wide at half its height at 300 K. As it came, that energy is 38 meV, for a Huang–Rhys factor of 1.4, which is only for information. The two states' parabolas cross 10.6 eV up, which is the classical barrier to capture without light. Any error in HSE06's gap passes into these energies.", "These further numbers aren't settled. At a charge of 0 the search for a trapped hole found one that is bound by 0.70 eV, but only 13% of it lies on its leading atom. The distortion that traps the hole costs 0.08 eV, so that its light would peak at 1.50 eV.", "These numbers aren't settled, and are only for information. With the Fermi level at the valence-band top, the formation energy came out at 3.26 eV at a charge of 0. Counted from the valence-band top, the runs put the level (0/−1) at 0.70 eV.", "N₂ is taken as no richer than at 1000 K and 1 bar, and all else is at 0 K. No growth is in equilibrium with so unstable a crystal. Its own atoms' chemical potentials are on average 0.06 eV higher than those that are used, and one element's may be many times that, which would shift the formation energies, but not the levels.", "At a charge of +1, where it isn't stable, the last carriers may be the band's own, which only so small a cell holds near the defect. Only the nearest neighbours are listed, so longer bonds may be left out."]}, "run_times": {"this_property": ["Our DFT code, r²SCAN single point, 2 runs (8 atoms): 8 s (48 k-points) and 15 s (180 k-points) on 4 vCPUs (AMD EPYC).", "Our DFT code, r²SCAN single point with band energies, 3 runs (8 atoms, 48 k-points): from 15 s (bands at 7 k-points) to 20 s (bands at 70 k-points) on 4 vCPUs (AMD EPYC), summing to 52 s.", "Our DFT code, HSE06 single point with band energies (8 atoms, 54 k-points, bands at 4 k-points): 70 s on 16 vCPUs (AMD EPYC).", "Our DFT code, r²SCAN single point with band energies (8 atoms, 108 k-points, bands at 4 k-points): 11 s on 4 vCPUs (AMD EPYC).", "Our DFT code, r²SCAN DFPT Γ-point phonons, permittivity and Born charges with their ground state (8 atoms, 105 k-points, further k-points of its own for the field's response): 35 s on 16 vCPUs (AMD EPYC).", "pydefect, finite-size charge corrections, 15 runs: 2 to 3 s each on 4 vCPUs, summing to 31 s.", "Its runs, timed or not, include those on the perfect crystal, and any on an element, but not those behind its hull of competing phases."]}}